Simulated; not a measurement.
{"formula": "Y2Ir3Ge5", "space_group": "Ibam", "property": "vacancy", "of": {"defect": "Ir vacancy", "site": ["Ir", "4a", 0, 0, 0.25], "charge": 0}, "method": {"name": "r²SCAN supercell, relaxed in a fixed cell", "program": "dft", "known_error": "In 25 pure metals the vacancy's energy was 0.3 eV from the measured one on average and up to 1.1 eV off; no alloy or metallic compound was checked, and of magnetic compounds only two oxides, whose O vacancies were 0.3 and 0.9 eV too high."}, "notes": ["It is in a supercell of 60 atoms that repeats every 10.2 Å.", "In the compound the chemical potential of Ir is at most its element's, and wherever it is lower, the vacancy costs less by as much.", "An element's sites are numbered in the order in which the structure lists them.", "The values leave out spin–orbit coupling."], "structure": {"cell": {"a": 10.2, "b": 11.712, "c": 6.007}, "sites": [["Y", "8j", 0.2252, 0.3662, 0], ["Ir", "4a", 0, 0, 0.25], ["Ir", "8j", 0.1116, 0.642, 0], ["Ge", "4b", 0.5, 0, 0.25], ["Ge", "8g", 0, 0.2239, 0.25], ["Ge", "8j", 0.1612, 0.0986, 0]], "relaxed_in": "r²SCAN", "starting_structure": "a calculated one from the Materials Project"}, "values": {"formation_energy_with_its_atom_put_in_its_element_eV": 1.29, "the_same_with_no_atom_moved_eV": 1.81, "element_as": "fcc Ir (space group Fm-3m)", "change_of_net_moment_muB": 0.0}, "ground_state": {"method": "r²SCAN", "program": "dft", "energy_above_hull_meV_per_atom": 0, "magnetic_order": "none"}, "notes_on_the_results": {"notes": ["Of the sites that DFT relaxed, the cheapest is Ir1.", "Relaxing moves the nearest atoms: 6 Ge by 0.02 to 0.25 Å inwards; 2 Ir by 0.03 Å outwards. The distances that shorten by 0.4 Å or more, to under 3.6 Å, are 2 Ge–Ge from 3.79 to 3.32 Å.", "A learned potential (PET-OMat) gave DFT its first guesses, and found no other low minimum by pushing the atoms around this vacancy. Also relaxed: Ir2, 0.60 eV higher (its largest move is Ge's 0.24 Å). That comparison is only on the relaxation's coarser k-points."]}, "run_times": {"this_property": ["The learned potential PET-OMat, relaxations of a supercell with a vacancy (59 atoms, 2 defect positions): 45 s on 16 vCPUs (AMD EPYC).", "r²SCAN relaxation in a fixed cell, 3 runs (16 k-points): from 18 s (59 atoms, 5 steps) to 76 s (59 atoms, 7 steps) on 16 vCPUs, summing to 1.9 min.", "r²SCAN single point, 8 runs: from 12 s (59 atoms, 16 k-points) to 4.7 min (59 atoms, 144 k-points) on 16 vCPUs, summing to 14 min.", "r²SCAN single point (20 atoms, 48 k-points): 17 s on 4 vCPUs (Intel Xeon).", "Together these used 4.6 vCPU-hours.", "Its runs, timed or not, include those on the perfect crystal, but not any shared ones behind its element's energy."]}}